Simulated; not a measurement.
{"film": "amorphous In–Ga–Zn oxide (In:Ga:Zn = 2:1:1)", "atoms_in_a_cell": {"In": 36, "Ga": 18, "Zn": 18, "O": 99}, "method": "Plane-wave PAW calculations in our DFT code, on periodic amorphous cells of about 72 metal atoms, which a learned potential quenched and r²SCAN relaxed. The other methods are single points there, and the nuclei are at rest. DD-PBE0 has 1/ε∞ of exact exchange, and HISS is a double range-separated hybrid. DD-RSH-CAM has Thomas and Fermi's range here, counting the d shells, which isn't fitted to ε(q) as the published method's is. In the gaps that share is 0.267 and that range 1.28 Å⁻¹, while for ε∞ DD-PBE0's share is 1.11 over r²SCAN's ε∞ of the cell. The structures are from the one k-point (¼, ¼, ¼), and the levels and masses from a 2×2×2 mesh that includes Γ. Permittivities are by perturbation theory, with the field on a shifted 2×2×2 mesh. The middle of the smooth cutoff is at 540 eV, or 510 in the hybrids and 570 in TASK, and the ageing's trials were at 330.", "film's_making": "The film is modelled by 8 cubic, periodic and stoichiometric cells of 171 atoms, with no surface and no hydrogen of their own. A learned potential cooled each from a melt, at 10 K/ps from 1,900 to 700 K, at no pressure. r²SCAN relaxed the cells to zero pressure, though a cube keeps a shear stress of about 1 GPa, and aged them: it put a vacancy (neutral, and +2) or a proton at each O, or a hydride beside each metal atom, relaxed, undid that and relaxed again, and kept any form that was over 0.04 eV lower with no O–O or metal–metal bond. A wider search can still find lower ones. A sputtered or ALD film isn't made so, and its structure may differ.", "definitions": "The gap is from the highest filled level to the lowest empty one. The former is a localised tail state, so it isn't a Tauc gap. An edge's zero is the electrostatic potential within 0.5 Å of the O nuclei, less the free atom's, as a mean. It depends on the PAW datasets, so only changes between films in one method mean anything. Those aren't band offsets, since the zero moves with O's neighbours, as a core level does. The mass is the mean of three at the conduction band's minimum, with no carriers. The ions' part is harmonic and at fixed strain, and one soft mode can raise it greatly, so a film's is its cells' median. A metal atom is bonded to each O within 2.65 Å for In, 2.4 for Ga and 2.5 for Zn. The number of atoms that a state is spread over is the inverse of the sum of their shares' squares. Bragg strength is the mean of the three largest |⟨exp(ik·r)⟩|², and crystal-like atoms are counted by Steinhardt's q₆, each for the more ordered of the cations and the anions. A cell that passed 0.35 or 25% was dropped.", "known_errors": "In one cell of InGaZnO₄, Γ alone gave gaps within 0.05 eV (1.1%) of this mesh's in r²SCAN, TASK, HSE06, PBE0, DD-RSH-CAM and G₀W₀, and finer meshes raised r²SCAN's ε∞ by 0.4%. G₀W₀'s gap there, at Γ, was 21% wider from HSE06 than from r²SCAN. Before any ageing, eight cells of InGaZnO₄ that were three times as large had mean gaps at Γ 11 ± 4% narrower in r²SCAN and 7 ± 2% in HSE06 than eight of this size (with standard errors). So the gap isn't converged in size, probably since a larger cell holds a deeper tail state. In r²SCAN those cells were 1.3 ± 0.8% denser, and their mean bonds 0.1 to 0.2% longer. For ten cells drawn at random across the films, r²SCAN in VASP (at 600 eV, with its own PAW datasets) gave gaps at Γ 1.2 to 2.7% narrower than our DFT code's, and pressures of 0.8 to 1.1 GPa, which our DFT code's stiffnesses turn into 0.8 to 1.2% more volume. With harder datasets, at 750 eV and Γ alone, one of them had −0.6 GPa.", "lab_check": "Against measured films, r²SCAN's densities of InGaZnO₄, In₂O₃ and Ga₂O₃ were 2.3% off and the peaks of six bond lengths 0.9% (root mean squares), within our bars of 5 and 2%. Ten measured gaps, of eight compositions from In:Ga:Zn 1:0:1 to Ga₂O₃, were compared with the nearest of ours. On average HSE06's were 21% too narrow, which misses our bar of 15%, r²SCAN's 56%, TASK's 25% and those of G₀W₀ on r²SCAN 6%, while HISS's were 8% too wide, DD-PBE0's 9% and DD-RSH-CAM's 34%. A measured gap is an extrapolated onset, which leaves out the tail states that set these. HSE06's changes with composition were off by 18% of the measured changes (0.14 eV), within our bar of 50%. With no bar set, for InGaZnO₄ and Ga₂O₃ the root of DD-PBE0's ε∞ was 3 to 5% under the refractive index at 620 to 980 nm, and that ε∞ with the ions' part was 1 and 10% over the static permittivity. The masses and edges weren't checked.", "cell": 1, "structure_in_r²SCAN": {"cube's_side_Å": 13.0742, "positions_Å": ["In 4.467 6.969 5.154", "In 3.407 9.639 6.811", "In 7.231 0.178 10.502", "In 3.761 2.218 8.860", "In 6.665 6.800 12.036", "In 8.756 12.105 5.087", "In 6.655 9.520 7.344", "In 11.877 12.431 2.859", "In 7.273 3.860 9.841", "In 6.516 1.294 4.205", "In 5.878 9.147 2.006", "In 12.551 2.875 1.681", "In 9.677 2.228 11.938", "In 12.630 8.996 3.633", "In 9.758 6.102 11.495", "In 11.903 0.326 9.805", "In 4.398 5.943 1.274", "In 0.208 2.852 7.713", "In 3.689 0.272 2.792", "In 1.352 12.374 8.028", "In 1.398 5.133 9.489", "In 6.157 1.843 0.569", "In 12.896 7.223 11.737", "In 11.753 11.148 6.107", "In 11.944 10.214 9.864", "In 4.961 6.503 8.424", "In 10.147 8.570 6.807", "In 2.018 10.383 10.590", "In 10.390 4.477 6.706", "In 11.184 1.761 5.036", "In 9.357 1.273 2.066", "In 6.296 4.071 6.645", "In 3.815 0.413 11.740", "In 2.814 3.991 3.352", "In 3.375 9.359 0.184", "In 9.579 11.108 11.960", "Ga 6.218 4.776 3.508", "Ga 8.143 9.255 4.275", "Ga 10.649 8.671 0.810", "Ga 1.136 1.945 4.345", "Ga 4.874 4.019 11.607", "Ga 1.532 11.753 4.718", "Ga 3.214 9.657 3.471", "Ga 3.398 6.871 11.043", "Ga 8.194 6.225 4.975", "Ga 11.807 6.897 8.630", "Ga 9.288 1.821 8.326", "Ga 11.386 4.007 10.024", "Ga 12.984 5.132 4.449", "Ga 6.324 11.410 12.922", "Ga 4.281 12.019 8.761", "Ga 8.227 9.000 9.807", "Ga 11.631 0.102 12.880", "Ga 11.819 6.215 1.864", "Zn 1.344 6.982 6.706", "Zn 2.776 4.357 6.436", "Zn 8.754 11.105 1.962", "Zn 3.564 1.219 5.969", "Zn 8.498 6.887 1.938", "Zn 8.483 6.225 8.222", "Zn 5.625 11.819 5.591", "Zn 1.492 5.005 0.043", "Zn 1.683 12.179 1.028", "Zn 1.376 7.388 1.970", "Zn 9.985 4.355 3.336", "Zn 9.451 11.566 8.433", "Zn 6.522 1.049 7.606", "Zn 2.712 2.446 0.791", "Zn 0.944 2.244 11.371", "Zn 7.653 4.369 0.554", "Zn 5.210 9.340 10.669", "Zn 12.948 10.394 0.024", "O 0.298 9.051 10.953", "O 11.020 1.763 0.671", "O 8.448 6.058 0.168", "O 10.959 7.644 12.383", "O 5.439 1.330 2.375", "O 12.826 12.344 0.972", "O 5.822 7.412 0.760", "O 7.004 10.305 5.388", "O 0.501 6.613 8.310", "O 6.379 6.080 4.881", "O 4.075 10.270 1.925", "O 9.865 2.483 3.634", "O 6.669 4.630 11.809", "O 2.781 10.619 8.499", "O 0.713 11.266 6.445", "O 4.995 2.314 7.080", "O 3.150 6.242 9.314", "O 5.585 0.305 9.211", "O 6.070 4.471 1.696", "O 2.934 7.453 0.895", "O 3.783 11.741 10.581", "O 12.880 11.119 4.046", "O 5.103 11.068 7.304", "O 8.415 5.033 6.356", "O 1.804 10.677 12.797", "O 10.158 2.322 6.783", "O 11.685 6.085 10.298", "O 12.919 6.720 3.336", "O 4.126 5.578 12.183", "O 0.172 3.574 10.172", "O 8.085 0.217 3.384", "O 6.614 9.864 9.442", "O 10.180 12.457 1.617", "O 2.410 1.961 2.760", "O 10.824 12.766 4.970", "O 5.818 0.113 12.445", "O 3.213 0.306 7.884", "O 2.877 4.477 1.315", "O 8.278 7.631 10.983", "O 7.152 0.132 5.987", "O 9.292 10.561 3.746", "O 0.166 0.966 8.363", "O 11.496 8.722 8.486", "O 10.550 2.143 9.701", "O 11.362 11.861 8.486", "O 10.584 4.079 11.726", "O 11.239 4.508 1.853", "O 10.054 0.140 11.775", "O 4.412 5.349 6.634", "O 12.718 0.862 11.584", "O 7.610 11.540 11.600", "O 2.694 1.733 10.622", "O 7.574 8.332 2.826", "O 6.862 11.035 1.543", "O 3.109 10.701 5.022", "O 11.807 4.252 8.179", "O 2.176 11.956 2.899", "O 8.534 0.147 8.752", "O 12.237 9.336 1.513", "O 12.972 2.575 5.684", "O 11.214 4.833 4.843", "O 2.742 2.914 5.167", "O 8.829 7.892 5.293", "O 9.569 10.260 9.976", "O 1.583 8.892 3.132", "O 1.232 5.375 5.669", "O 6.398 3.317 4.648", "O 11.644 11.096 11.848", "O 4.480 2.592 12.693", "O 1.575 6.057 11.427", "O 3.012 0.434 0.574", "O 10.405 7.369 2.112", "O 2.159 3.583 8.143", "O 3.252 8.735 11.178", "O 7.771 2.110 11.016", "O 0.545 11.625 9.818", "O 7.633 2.681 8.072", "O 8.351 5.394 3.301", "O 4.665 8.506 3.764", "O 5.343 7.328 10.447", "O 9.625 10.745 6.657", "O 4.720 0.181 4.693", "O 5.299 9.963 12.499", "O 4.282 5.467 3.498", "O 5.062 3.531 9.866", "O 0.156 6.413 0.655", "O 12.612 1.341 3.270", "O 9.070 5.037 9.700", "O 10.439 6.520 7.445", "O 8.309 8.276 8.046", "O 11.730 9.082 5.498", "O 5.097 8.162 7.090", "O 0.653 3.868 3.297", "O 6.662 5.368 8.344", "O 0.919 3.078 0.128", "O 8.166 2.439 0.711", "O 1.806 0.436 5.234", "O 9.313 9.846 0.510", "O 2.677 7.940 5.908"], "greatest_shear_stress_from_being_held_cubic_GPa": 1.1}, "network_in_r²SCAN": {"percent_of_atoms_by_their_number_of_bonds": {"In": {"4": 3, "5": 67, "6": 31}, "Ga": {"4": 61, "5": 33, "6": 6}, "Zn": {"3": 6, "4": 72, "5": 22}, "O": {"3": 52, "4": 48}}, "bonds'_quartiles_Å": {"In–O": [2.094, 2.145, 2.209], "Ga–O": [1.843, 1.874, 1.926], "Zn–O": [1.938, 1.992, 2.043]}, "percent_of_linked_polyhedra_that_share": {"a corner": 80, "an edge": 20, "a face": 0}, "radius_of_a_cell's_widest_void_to_the_nuclei_Å": 2.5, "Bragg_strength": 0.15, "percent_of_crystal-like_atoms": 0, "mean_Bader_charges_e": {"In": 1.94, "Ga": 1.94, "Zn": 1.31, "O": -1.3}}, "edge_states_in_HSE06": {"highest_filled": {"atoms_that_it_is_spread_over": 11, "percent_on": {"In": 3, "Ga": 1, "Zn": 7, "O": 89}}, "lowest_empty": {"atoms_that_it_is_spread_over": 152, "percent_on": {"In": 30, "Ga": 8, "Zn": 10, "O": 51}}}, "warnings_on_these_values": ["permittivities: soft_polar_mode"], "values": {"gap, in eV": {"r²SCAN": 1.39, "TASK": 2.36, "HSE06": 2.46, "HISS": 3.38, "DD-PBE0": 3.31, "DD-RSH-CAM": 4.05, "G₀W₀ on r²SCAN": 2.82}, "valence edge against a reference at the O atoms, in eV": {"r²SCAN": -10.37, "TASK": -10.9, "HSE06": -11.17, "HISS": -12.2, "DD-PBE0": -11.7, "DD-RSH-CAM": -12.47}, "conduction edge against a reference at the O atoms, in eV": {"r²SCAN": -8.99, "TASK": -8.54, "HSE06": -8.71, "HISS": -8.82, "DD-PBE0": -8.39, "DD-RSH-CAM": -8.42}, "electron's effective mass, in m₀": {"r²SCAN": 0.223, "TASK": 0.279, "HSE06": 0.249}, "optical permittivity ε∞": {"r²SCAN": 4.14, "DD-PBE0": 3.72}, "ions' part of the static permittivity": {"r²SCAN": 21.0}, "density, in g/cm³": {"r²SCAN": 6.06}, "mean In–O bond, in Å": {"r²SCAN": 2.165}, "mean Ga–O bond, in Å": {"r²SCAN": 1.906}, "mean Zn–O bond, in Å": {"r²SCAN": 2.002}, "mean number of bonds of In": {"r²SCAN": 5.28}, "mean number of bonds of Ga": {"r²SCAN": 4.44}, "mean number of bonds of Zn": {"r²SCAN": 4.17}, "mean number of bonds of O": {"r²SCAN": 3.48}}, "ageing_in_r²SCAN": {"trials": 373, "of_which_lowered_the_cell": 1, "lower_forms_taken": 1, "each_cell's_fall_in_energy_eV": [0.18], "like_trials_afterwards_at_random_sites": 24, "falls_of_over_0.04_eV_in_those": []}, "note_on_the_runs": "A run of the ageing, or of its test, holds dozens to hundreds of relaxations, of which only the longest gives the steps and atoms below. A figure in a warning there is one run's.", "run_times": ["anneals by molecular dynamics, and relaxations with a learned potential, and not DFT, 7 runs (171 atoms): 123 to 1,201 s each on one shared H100.", "r²SCAN relaxation of the atoms and the volume, in our DFT code, 2 runs (171 atoms): 11 to 12 s each on one H200.", "r²SCAN relaxations that age the cell, in our DFT code, 2 runs (172 atoms): 268 to 1,221 s each on one H200.", "permittivities by perturbation theory, in r²SCAN and then DD-PBE0, in our DFT code (171 atoms): 197 s on one H200.", "single points in r²SCAN, TASK, HSE06, HISS, DD-PBE0, DD-RSH-CAM, with the search for lower states, in our DFT code (171 atoms): 207 s on one H200.", "G₀W₀ on r²SCAN, in our DFT code (171 atoms): 43 s on one H200.", "effective masses by perturbation theory, in r²SCAN, TASK and HSE06, in our DFT code (171 atoms): 25 s on one H200.", "r²SCAN relaxations that test the cell's ageing, in our DFT code (170 atoms): 132 s on one H200."]}